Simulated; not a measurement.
{"formula": "Na2W2O7", "space_group": "Cmce", "property": "the electronic and static permittivities, Born charges and optical vibrations at Γ", "method": {"name": "the dielectric response, starting from the crystal as relaxed in r²SCAN0", "program": "our DFT code", "run_in": "r²SCAN0", "as_run": ["Our DFT code calculated the response to a field and the vibrations at Γ by perturbation theory in r²SCAN0, for the relaxed crystal. The force constants come from a coarser k-mesh than usual, and are corrected by the change that r²SCAN shows between the two."], "by_quantity": ["birefringence: r²SCAN0, of the electrons alone, at long wavelengths; in size", "refractive index: r²SCAN0, of the electrons alone, at long wavelengths"], "in_general": "Perturbation theory gives the electronic permittivity and, except in most magnets, the Born charges. Where it can't take the ground state's functional, another stands in. Harmonic vibrations give the ions' part. Against measurements, r²SCAN's electronic permittivity was typically 5% off (HSE06's 2%), at worst 31% high or 66% low, and the top frequency 3%. Across 120 crystals, r²SCAN's static permittivity was typically 4% off below 20, and 21% above. Our DFT code gives the electrons' response and force constants. A repeat uses VASP. Our own scripts take slopes where runs give only forces or Berry phases, impose symmetry and sum rules, find the modes, and apply Gonze and Lee's formulas."}, "notes": ["Our DFT code calculated the response to a field and the vibrations at Γ by perturbation theory in r²SCAN0, for the relaxed crystal. The force constants come from a coarser k-mesh than usual, and are corrected by the change that r²SCAN shows between the two."], "values": {"electronic_permittivity": 2.89, "static_permittivity": 8.2, "refractive_index": 1.699, "birefringence": 0.151, "lowest_optical_vibration_at_Γ_in_cm⁻¹": 34, "highest_vibration_at_Γ_without_the_longitudinal_shift_in_cm⁻¹": 1032, "highest_vibration_at_Γ_with_the_longitudinal_shift_in_cm⁻¹": 1032}, "structure": {"cell": {"a": 7.174, "b": 11.821, "c": 14.684}, "sites": [["Na", "8d", 0.2513, 0, 0], ["Na", "8f", 0, 0.1702, 0.3452], ["W", "8e", 0.25, 0.4125, 0.25], ["W", "8f", 0, 0.2476, 0.5851], ["O", "8f", 0, 0.1233, 0.0292], ["O", "8f", 0, 0.1263, 0.7807], ["O", "8f", 0, 0.1403, 0.5025], ["O", "16g", 0.2025, 0.0041, 0.3383], ["O", "16g", 0.2024, 0.2337, 0.6554]], "relaxed_in": "r²SCAN0", "starting_structure": "a measured one from the Crystallography Open Database"}, "notes_on_the_results": {"notes": ["Electronic permittivity ε∞, with the ions held: 3.16 along a, 2.64 along b and 2.87 along c, with a mean of 2.89. Well below the gap and above the vibrations, the mean gives a refractive index of 1.699, and the birefringence is 0.151.", "Born charges in e, as means over directions, with their range over an element's sites: Na +1.23 to +1.26, W +3.90 to +5.74, O −2.56 to −1.47.", "Static permittivity, with the ions free and the cell held: 11.4 along a, 5.73 along b and 7.36 along c, with a mean of 8.16. Of the 5.27 that the ions add to the mean, 0.87 comes from the vibration at 160 cm⁻¹ (kinetic energy 61% O, 25% W and 13% Na), 0.71 from that at 266 cm⁻¹ (90% O) and 0.67 from that at 615 cm⁻¹ (97% O). The lowest vibration that adds 0.1 or more is at 80 cm⁻¹ (68% W and 25% O), and adds 0.15. The polar vibrations' mean frequency, weighted by what each adds and taken over inverse squares, is 189 cm⁻¹.", "Optical vibrations at Γ, without the longitudinal shift, run from 34 to 1032 cm⁻¹, and number 129. The lowest one's kinetic energy is 76% W and 20% O, and the highest one's 97% O. With the field that a long polar wave brings, the highest frequency in any direction is 1032 cm⁻¹."]}, "run_times": {"this_calculation": ["Our DFT code, r²SCAN0 DFPT Γ-point phonons with their ground state (44 atoms, 12 k-points): 2.3 h on 32 vCPUs (Intel Xeon).", "Our DFT code, r²SCAN DFPT Γ-point phonons with their ground state, 2 runs (44 atoms): 2.2 min (16 k-points) and 2.9 min (12 k-points) on 16 vCPUs (AMD EPYC).", "Our DFT code, r²SCAN0 single point (44 atoms, 9 k-points): 42 s on 16 vCPUs (AMD EPYC).", "Our DFT code, r²SCAN0 DFPT permittivity and Born charges with their ground state (44 atoms, 9 k-points): 8.2 min on 32 vCPUs (AMD EPYC).", "Together these used 78 vCPU-hours."]}}